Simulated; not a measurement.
{"formula": "Ba2La(CO3)3F", "space_group": "P2_1/m", "property": "orbital make-up of the electronic states", "method": {"name": "r²SCAN, with Löwdin's projections of the states", "program": "our DFT code", "known_error": "In our tests on 61 crystals, our DFT code and VASP agreed within 0.05 eV on a centre and 1 point on a share nine times in ten, but another choice of orbitals often changes a share by 10 to 60% of itself, and typically moves a centre by 0.1 eV, or by 0.3 for an early metal's d and 0.7 for a metal's p."}, "notes": ["Our DFT code projects the states on free atoms' orbitals, made orthogonal by Löwdin's method, and our own script averages over energy, so counts and shares are approximate.", "A shell's centre is the mean energy of the middle 80% of its filled states, over all its element's atoms, and its marks are the means around their 10% and 90% points. Its count includes its share of the bonds, so a formally empty shell has one too.", "What a shell has below the lowest energy that is counted, as in the 2s bands of N, O and F, is left out, so its count can be short.", "Energies are from the valence-band top, and states are counted down to −12 eV, or −17 for Ba 5p. A shell may have gaps between its marks, so its centre is a mean and needn't be a level. Weight in a distant band can pull a mark far out, and the centre too.", "The shares of the highest filled and the lowest empty state are means over any states that are degenerate with them. Those within 0.3 eV can differ, since a flatter band nearby can outweigh that state.", "The rest of the states lies in shells that aren't named, such as most elements' outer s, or in no orbital, as between the atoms. Most metals' empty p shells aren't projected on, so their neighbours' counts and shares take in part of that weight.", "The empty d shell of Ba is projected on for the shares, and not for the counts.", "The d shells of Ba and La are wide enough to take in part of the neighbours' states, so their weight in the filled states can be too high.", "The f shell of La is empty in the free atom, so its count is mixed in from other states, and its weight in the filled states depends much on the projection.", "r²SCAN puts the empty f levels of La too low, so their share of the lowest empty states can be too high.", "These states are calculated without spin–orbit coupling, which would split Ba 5p.", "The remaining notes are on the crystal's structure and ground state.", "The gap in r²SCAN is typically 20 to 30% too narrow, by our tests."], "values": {"filled_shells": {"Ba 5p": {"electrons_per_atom": 6.0, "centre_eV": -10.71, "lower_mark_eV": -10.9, "upper_mark_eV": -9.3}, "La 5d": {"electrons_per_atom": 1.1, "centre_eV": -3.98, "lower_mark_eV": -7.4, "upper_mark_eV": -1.2}, "La 4f": {"electrons_per_atom": 0.2, "centre_eV": -2.58, "lower_mark_eV": -6.5, "upper_mark_eV": -0.7}, "C 2p": {"electrons_per_atom": 1.4, "centre_eV": -6.03, "lower_mark_eV": -6.6, "upper_mark_eV": -5.6}, "O 2p": {"electrons_per_atom": 4.8, "centre_eV": -3.22, "lower_mark_eV": -7.0, "upper_mark_eV": -1.0}, "F 2p": {"electrons_per_atom": 5.7, "centre_eV": -3.35, "lower_mark_eV": -3.6, "upper_mark_eV": -2.8}}, "shares_within_0.3_eV_of_the_valence_band_top_percent": {"O 2p": 98, "Ba 5d": 1, "the rest": 1}, "shares_within_0.3_eV_of_the_conduction_band_bottom_percent": {"La 4f": 95, "La 5d": 1, "O 2p": 1, "C 2p": 1, "Ba 5d": 1, "the rest": 1}, "shares_of_the_highest_filled_state_percent": {"O 2p": 99, "the rest": 1}, "shares_of_the_lowest_empty_state_percent": {"La 4f": 86, "C 2p": 6, "La 5d": 4, "O 2p": 2, "Ba 5d": 1, "the rest": 1}}, "structure": {"cell": {"a": 6.656, "b": 5.118, "c": 13.144, "beta": 102.62}, "sites": [["Ba", "2e", 0.2152, 0.25, 0.4251], ["Ba", "2e", 0.2742, 0.25, 0.0835], ["La", "2e", 0.2262, 0.25, 0.7384], ["C", "2e", 0.6681, 0.25, 0.372], ["C", "2e", 0.7459, 0.25, 0.0718], ["C", "2e", 0.7856, 0.25, 0.7734], ["O", "2e", 0.611, 0.25, 0.799], ["O", "2e", 0.8084, 0.25, 0.3172], ["O", "2e", 0.8664, 0.25, 0.0086], ["O", "4f", 0.122, 0.5338, 0.2375], ["O", "4f", 0.3216, 0.5322, 0.8989], ["O", "4f", 0.4016, 0.5309, 0.6039], ["F", "2e", 0.9813, 0.25, 0.5711]], "relaxed_in": "r²SCAN", "starting_structure": "a calculated one from the Materials Project"}, "ground_state": {"method": "r²SCAN", "program": "our DFT code", "energy_above_hull_meV_per_atom": 0, "magnetic_order": "none"}, "notes_on_the_results": {"notes": ["The highest energy at which Ba 5p holds most of the states is −10.52 eV, and the next band begins 2.00 eV above that."]}, "run_times": {"this_property": ["Our DFT code, r²SCAN single point with density of states, 2 runs (32 atoms, 60 k-points, 495-point k-mesh for the density of states): 51 to 81 s each on 16 vCPUs.", "Of these, the runs added for the analysis of the shells used 22 vCPU-minutes.", "Of these, the runs added for the analysis of the band edges used 14 vCPU-minutes."]}}